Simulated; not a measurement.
{"formula": "C14H12N2O4", "space_group": "P-1", "property": "electric field gradients and quadrupole couplings", "method": {"name": "r²SCAN+rVV10", "program": "dft", "known_error": "In our tests on 74 crystals, 83 quadrupole couplings of various elements lay typically 10% from the measured ones, and within 25% four times in five, though small ones can be far off."}, "notes": ["The gradients are for atoms at rest. Vzz is the tensor's principal value of largest size. A coupling is the size of eQVzz/h, for the isotope's tabulated quadrupole moment Q (Stone, IAEA, INDC(NDS)-0833, 2021). A site's number counts its element's sites in the structure's order.", "Our tests had no ²H, and no ¹⁴N in a molecule. Where water or a CH₃, NH₃ or NH₄ group turns, a measured coupling is an average, and can be far smaller.", "The remaining notes are on the crystal's structure and ground state.", "In a crystal of molecules, the gap in r²SCAN+rVV10 was typically 35 to 45% narrower than by G₀W₀ in our tests."], "values": {"sites": {"C1": {"Vzz_1e21_V_per_m2": 2.95, "asymmetry": 0.73}, "C2": {"Vzz_1e21_V_per_m2": 2.87, "asymmetry": 0.08}, "C3": {"Vzz_1e21_V_per_m2": 3.55, "asymmetry": 0.68}, "C4": {"Vzz_1e21_V_per_m2": 3.37, "asymmetry": 0.78}, "C5": {"Vzz_1e21_V_per_m2": 3.32, "asymmetry": 0.38}, "C6": {"Vzz_1e21_V_per_m2": 3.33, "asymmetry": 0.47}, "C7": {"Vzz_1e21_V_per_m2": 3.2, "asymmetry": 0.15}, "H1": {"Vzz_1e21_V_per_m2": 2.76, "asymmetry": 0.08, "isotope": "2H", "quadrupole_coupling_size_MHz": 0.19, "highest_NQR_line_MHz": 0.147}, "H2": {"Vzz_1e21_V_per_m2": 1.08, "asymmetry": 0.32, "isotope": "2H", "quadrupole_coupling_size_MHz": 0.075, "highest_NQR_line_MHz": 0.062}, "H3": {"Vzz_1e21_V_per_m2": 2.83, "asymmetry": 0.08, "isotope": "2H", "quadrupole_coupling_size_MHz": 0.196, "highest_NQR_line_MHz": 0.15}, "H4": {"Vzz_1e21_V_per_m2": 2.75, "asymmetry": 0.06, "isotope": "2H", "quadrupole_coupling_size_MHz": 0.19, "highest_NQR_line_MHz": 0.145}, "H5": {"Vzz_1e21_V_per_m2": 2.87, "asymmetry": 0.03, "isotope": "2H", "quadrupole_coupling_size_MHz": 0.198, "highest_NQR_line_MHz": 0.15}, "H6": {"Vzz_1e21_V_per_m2": 2.82, "asymmetry": 0.08, "isotope": "2H", "quadrupole_coupling_size_MHz": 0.195, "highest_NQR_line_MHz": 0.15}, "O1": {"Vzz_1e21_V_per_m2": -15.4, "asymmetry": 0.05, "isotope": "17O", "quadrupole_coupling_size_MHz": 9.54, "highest_NQR_line_MHz": 2.86}, "O2": {"Vzz_1e21_V_per_m2": 11.7, "asymmetry": 0.0, "isotope": "17O", "quadrupole_coupling_size_MHz": 7.27, "highest_NQR_line_MHz": 2.18}, "N": {"Vzz_1e21_V_per_m2": -7.49, "asymmetry": 0.23, "Vzz_axis": "at 58° to its shortest bond (to C)", "isotope": "14N", "quadrupole_coupling_size_MHz": 3.7, "highest_NQR_line_MHz": 2.98}}}, "structure": {"cell": {"a": 3.745, "b": 8.785, "c": 9.513, "alpha": 108.91, "beta": 94.84, "gamma": 99.5}, "sites": [["C", "2i", 0.0572, 0.4972, 0.2109], ["C", "2i", 0.2217, 0.4302, 0.306], ["C", "2i", 0.237, 0.0551, 0.8459], ["C", "2i", 0.246, 0.758, 0.3829], ["C", "2i", 0.4109, 0.5331, 0.4471], ["C", "2i", 0.4162, 0.9656, 0.9293], ["C", "2i", 0.4207, 0.7012, 0.484], ["H", "2i", 0.0925, 0.5807, 0.8985], ["H", "2i", 0.1311, 0.2659, 0.8483], ["H", "2i", 0.1939, 0.2981, 0.2704], ["H", "2i", 0.2419, 0.8873, 0.4093], ["H", "2i", 0.3988, 0.8363, 0.8684], ["H", "2i", 0.4374, 0.2097, 0.4104], ["O", "2i", 0.063, 0.9806, 0.72], ["O", "2i", 0.2746, 0.2135, 0.9168], ["N", "2i", 0.0678, 0.6586, 0.2483]], "relaxed_in": "r²SCAN+rVV10", "starting_structure": "a measured one from the Crystallography Open Database"}, "ground_state": {"method": "r²SCAN+rVV10", "program": "dft", "energy_above_hull_meV_per_atom": 216, "magnetic_order": "none"}, "notes_on_the_results": {"notes": ["By Löwdin's projections, N's p orbital along the axis of Vzz holds 1.52 electrons, and the two across it 1.18 each on average. These counts move charge from anions to cations, so they compare only between sites with like neighbours, and to about 0.03 electron. In our tests such counts followed large changes of a gradient, but not always those of about 10%.", "The remaining notes are on the crystal's structure and ground state.", "Its volume ends 6% smaller than in the measured structure from which it began. The calculation leaves out thermal and zero-point expansion."]}, "run_times": {"this_property": ["r²SCAN+rVV10 single point with electric field gradients (32 atoms, 160 k-points): 17 s on 16 vCPUs (AMD EPYC).", "r²SCAN+rVV10 single point (32 atoms, 160 k-points): 18 s on 16 vCPUs (AMD EPYC).", "Together these used 9.3 vCPU-minutes."]}}